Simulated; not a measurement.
{"formula": "NbCoGe", "space_group": "Pnma", "property": "phonon spectrum", "method": {"name": "harmonic phonons by finite displacements in r²SCAN", "program": "The DFT code for the forces and phonopy 4.13 for the interpolation, with our own scripts for the force constants and sums", "known_error": "In our tests on crystals that r²SCAN makes magnetic metals, the highest optical frequency at Γ, without any longitudinal shift, was typically 4% from the measured one and at worst 19% (12 crystals), but it gave a stable ferromagnet (hcp Co) a large imaginary mode in two programs."}, "notes": ["The force constants are from frozen waves at 12 distinct wavevectors, on a superlattice that is at least 12 Å across.", "The k-mesh stands for a supercell 43 Å across, and not the 48 or more that we aim at in a metal, to keep within our limits on one calculation's memory and time.", "Its magnetic state has less symmetry than its space group, as has any distortion that comes with it, which can split modes, and where it makes two kinds of one named point, the softer is listed.", "The electrons are smeared by 0.15 eV, which weakens any anomaly that comes from the Fermi surface.", "The sums over the modes are given whether or not the crystal survives to each temperature, and leave out anharmonicity, thermal expansion, the electrons' part and the spins' part.", "The k-points can move a metal's low modes far: in our tests a denser mesh raised one by half in one metal, and made a large imaginary one real in another.", "The spectrum is that of this magnetic state, and weak moments that the real metal lacks could hide an instability.", "An instability that the Fermi surface causes between the calculated wavevectors could be missed, as could a weak one to a uniform strain.", "The Debye temperature is that of a Debye spectrum with the same mean frequency, and can lie far from the usual one, which rests on the sound waves.", "The dispersion's lines are in the reciprocal axes of the conventional cell, and run from Γ up to the wave that doubles the primitive cell. A point with * is interpolated, which is least sure for the lowest branches, and can make a real mode imaginary. The moments make some equivalent directions unlike. Each line is only one of those, and its indices don't say which.", "Wavevectors q are in the reciprocal axes of the conventional cell.", "The remaining notes are on the crystal's structure and ground state.", "A real form can lie above another if it is made at high pressure or temperature. DFT can also misrank two forms, as r²SCAN puts rutile above anatase, and hcp Co above bcc.", "r²SCAN puts the magnetic metals Cr, Fe and Co too low in energy beside many of their compounds, so one that has been made can seem unstable, most of all where that element is among its competing phases."], "caution": "The crystal's structure or ground state is in some doubt; see the notes after the results.", "structure": {"cell": {"a": 6.321, "b": 3.736, "c": 7.104}, "sites": [["Nb", "4c", 0.0196, 0.25, 0.185], ["Co", "4c", 0.1389, 0.25, 0.5632], ["Ge", "4c", 0.2694, 0.25, 0.883]], "relaxed_in": "r²SCAN", "starting_structure": "a calculated one from the Materials Project"}, "values": {"has_imaginary_modes": false, "highest_frequency_cm-1": 319, "optical_frequencies_at_gamma_cm-1": [103, 109, 135, 136, 138, 149, 158, 170, 179, 179, 187, 194, 202, 205, 205, 205, 208, 218, 221, 226, 228, 244, 264, 272, 280, 281, 286, 291, 294, 295, 303, 303, 318], "frequencies_at_zone_boundary_cm-1": {"q = (0, 0, 1/2)": [74, 74, 79, 79, 125, 125, 136, 136, 154, 154, 161, 161, 180, 180, 193, 193, 197, 197, 213, 213, 222, 222, 226, 226, 263, 263, 271, 271, 283, 283, 294, 294, 295, 295, 315, 315], "q = (0, 1/2, 1/2)": [81, 83, 114, 114, 118, 119, 136, 137, 155, 157, 179, 180, 190, 191, 193, 193, 195, 196, 202, 205, 220, 220, 225, 226, 264, 264, 273, 274, 287, 288, 302, 303, 308, 310, 313, 315], "q = (0, 1/2, 0)": [83, 83, 101, 101, 122, 122, 144, 144, 148, 148, 177, 177, 185, 185, 197, 197, 203, 203, 206, 206, 220, 220, 226, 226, 262, 262, 272, 272, 295, 295, 297, 297, 303, 303, 317, 317], "q = (1/2, 0, 0)": [84, 84, 95, 95, 120, 120, 123, 123, 143, 143, 164, 164, 187, 187, 199, 199, 203, 203, 206, 206, 220, 220, 231, 231, 256, 256, 274, 274, 286, 286, 298, 298, 300, 300, 308, 308], "q = (1/2, 1/2, 1/2)": [96, 96, 96, 96, 133, 133, 137, 137, 158, 158, 160, 160, 182, 182, 183, 183, 208, 208, 209, 209, 224, 224, 225, 225, 271, 271, 272, 272, 294, 294, 294, 294, 310, 310, 312, 312], "q = (1/2, 1/2, 0)": [97, 97, 101, 101, 128, 128, 129, 129, 157, 157, 157, 157, 188, 188, 190, 190, 202, 202, 203, 203, 224, 224, 225, 225, 272, 272, 274, 274, 293, 293, 294, 294, 309, 309, 310, 310], "q = (1/2, 0, 1/2)": [100, 100, 105, 105, 109, 109, 122, 122, 149, 149, 179, 179, 188, 188, 194, 194, 197, 197, 205, 205, 211, 211, 221, 221, 264, 264, 270, 270, 291, 291, 293, 293, 301, 301, 308, 308]}, "dispersion_cm-1": {"(ζ, 0, 0)": {"ζ = 0": [0, 0, 0, 103, 109, 135, 136, 138, 149, 158, 170, 179, 179, 187, 194, 202, 205, 205, 205, 208, 218, 221, 226, 228, 244, 264, 272, 280, 281, 286, 291, 294, 295, 303, 303, 318], "ζ = 1/4*": [46, 51, 78, 105, 107, 123, 125, 130, 147, 160, 161, 183, 185, 191, 194, 195, 201, 203, 205, 212, 221, 222, 226, 227, 249, 263, 272, 278, 280, 288, 293, 296, 299, 303, 304, 315], "ζ = 1/2": [84, 84, 95, 95, 120, 120, 123, 123, 143, 143, 164, 164, 187, 187, 199, 199, 203, 203, 206, 206, 220, 220, 231, 231, 256, 256, 274, 274, 286, 286, 298, 298, 300, 300, 308, 308]}, "(0, ζ, 0)": {"ζ = 0": [0, 0, 0, 103, 109, 135, 136, 138, 149, 158, 170, 179, 179, 187, 194, 202, 205, 205, 205, 208, 218, 221, 226, 228, 244, 264, 272, 280, 281, 286, 291, 294, 295, 303, 303, 318], "ζ = 1/4*": [72, 84, 105, 114, 115, 116, 124, 126, 147, 150, 162, 173, 182, 182, 196, 205, 205, 206, 209, 216, 216, 220, 221, 229, 256, 262, 270, 280, 282, 288, 291, 299, 305, 310, 310, 314], "ζ = 1/2": [83, 83, 101, 101, 122, 122, 144, 144, 148, 148, 177, 177, 185, 185, 197, 197, 203, 203, 206, 206, 220, 220, 226, 226, 262, 262, 272, 272, 295, 295, 297, 297, 303, 303, 317, 317]}, "(0, 0, ζ)": {"ζ = 0": [0, 0, 0, 103, 109, 135, 136, 138, 149, 158, 170, 179, 179, 187, 194, 202, 205, 205, 205, 208, 218, 221, 226, 228, 244, 264, 272, 280, 281, 286, 291, 294, 295, 303, 303, 318], "ζ = 1/4*": [39, 42, 71, 97, 105, 124, 140, 141, 151, 159, 166, 177, 179, 179, 194, 195, 199, 200, 210, 212, 217, 224, 226, 227, 257, 263, 269, 277, 279, 289, 291, 294, 295, 298, 310, 317], "ζ = 1/2": [74, 74, 79, 79, 125, 125, 136, 136, 154, 154, 161, 161, 180, 180, 193, 193, 197, 197, 213, 213, 222, 222, 226, 226, 263, 263, 271, 271, 283, 283, 294, 294, 295, 295, 315, 315]}}, "density_of_states": {"bin_width_cm-1": 20, "percent_of_modes": [0, 0, 1, 1, 5, 8, 7, 6, 5, 12, 14, 7, 2, 9, 11, 11]}, "mean_frequency_cm-1": 207, "mean_frequency_by_element_cm-1": {"Nb": 179, "Co": 217, "Ge": 225}, "debye_temperature_of_the_mean_frequency_K": 397, "widest_gap_cm-1": 9, "branch_groups": [{"branches": 24, "range_cm-1": [0, 235], "kinetic_energy_percent": {"Nb": 43, "Co": 35, "Ge": 21}}, {"branches": 12, "range_cm-1": [244, 319], "kinetic_energy_percent": {"Ge": 57, "Co": 29, "Nb": 13}}], "zero_point_energy_meV_per_atom": 38.5, "vibrational_free_energy_meV_per_atom": {"50 K": 38, "100 K": 36, "200 K": 22, "298 K": -2, "600 K": -118, "1000 K": -330}, "vibrational_entropy_J_per_K_mol_atoms": {"50 K": 1.6, "100 K": 7.3, "200 K": 19.1, "298 K": 27.8, "600 K": 44.4, "1000 K": 57.0}, "isochoric_heat_capacity_J_per_K_mol_atoms": {"50 K": 4.2, "100 K": 12.9, "200 K": 20.6, "298 K": 22.8, "600 K": 24.4, "1000 K": 24.7}, "isochoric_specific_heat_at_298_K_J_per_g_K": 0.305, "mean_on_site_force_constant_N_per_m": {"Nb": 194, "Co": 177, "Ge": 244}, "rms_displacement_along_one_axis_at_298_K_Å": {"Nb": 0.063, "Co": 0.064, "Ge": 0.063}, "rms_displacement_along_one_axis_at_0_K_Å": {"Nb": 0.034, "Co": 0.038, "Ge": 0.035}, "rms_displacement_by_axis_at_298_K_Å": {"Nb": {"a": 0.058, "b": 0.067, "c": 0.062}, "Co": {"a": 0.064, "b": 0.065, "c": 0.063}, "Ge": {"a": 0.063, "b": 0.059, "c": 0.067}}}, "ground_state": {"method": "r²SCAN", "program": "dft", "energy_above_hull_meV_per_atom": 93, "magnetic_order": "antiferromagnetic", "kind_of_order_is_decided_in_this_method": false}, "notes_on_the_results": {"notes": ["The zone's boundary is listed only where a wave doubles the cell. The softest mode there has 42% of its kinetic energy on Nb, 34% on Ge and 23% on Co, and moves the atoms mostly along b.", "The forces are those of its calculated antiferromagnetic order at 0 K.", "The remaining notes are on the crystal's structure and ground state.", "The crystal lies 93 meV per atom above another structure of this formula, one built by analogy with a form of NbCoSn, in space group F-43m.", "The magnetic order is undecided, since the lowest states are too close to rank with confidence. DFT often gives a metal weak moments that the real one lacks, so this one's may not be real."]}, "run_times": {"this_property": ["r²SCAN single point, 118 runs (spin-polarised): from 2.0 min (24 atoms, 240 k-points) to 23 min (48 atoms, 120 k-points) on 16 vCPUs (Intel Xeon), summing to 21 h.", "phonopy, phonon spectrum and thermal properties from given force constants (12 atoms): 2 s on 4 vCPUs (Intel Xeon).", "phonopy, phonon density of states from given force constants (12 atoms): 1 s on 4 vCPUs (Intel Xeon).", "phonopy, phonon dispersion from given force constants (12 atoms): 1 s on 4 vCPUs (Intel Xeon).", "Together these used 337 vCPU-hours."]}}